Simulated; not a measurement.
{"formula": "Bi4(BO3)4(O2)", "space_group": "P-1", "property": "effective masses", "method": {"name": "r²SCAN without spin–orbit coupling or phonons, as the bare bands' conductivity masses, averaged over each edge's carriers at 300 K", "program": "The DFT code and BoltzTraP2 26.3.1", "known_error": "We have no test on magnets, whose masses depend strongly on the functional."}, "notes": ["A carrier's mass is the harmonic mean over directions.", "The distance to the next band is the least at one k-point, among the states within 0.1 eV of the edge.", "A density-of-states mass is that of one band with both spins which would hold as many carriers.", "Spin–orbit coupling on its heavy atoms can change the masses markedly.", "The moments are held in their order, which a real crystal may have lost at 300 K. Another order, even of nearly the same energy, can halve or double a heavy mass.", "Coordinates of k are in the reciprocal axes of the conventional cell.", "The remaining notes are on the crystal's structure and ground state.", "Where the moments lie on non-metals, the gap in r²SCAN can be far narrower than a hybrid functional's.", "r²SCAN can choose the wrong magnetic order, or give one to a crystal that really has none."], "caution": "Some of these results are doubtful; see the notes after them.", "values": {"electron_mass_mₑ": 1.5, "electron_masses_by_direction_mₑ": {"at 8° from [1−1−1]": 0.83, "at 15° from [1−11]": 1.6, "at 25° from [111]": 6.7}, "electron_density_of_states_mass_mₑ": 1.1, "effective_density_of_conduction_states_at_300_K_per_cm3": 2.9e+19, "conduction_bottom_at": "zone-boundary point k = (0.5, 0, −0.5)", "distance_to_the_next_conduction_band_of_its_spin_eV": 0.32, "distance_to_the_conduction_bottom_of_the_other_spin_eV": 2.93, "hole_mass_mₑ": 1.7, "hole_masses_by_direction_mₑ": {"at 12° from b": 0.89, "at 16° from the normal to the ab plane": 2.8, "at 13° from the normal to the bc plane": 3.9}, "hole_density_of_states_mass_mₑ": 2.2, "effective_density_of_valence_states_at_300_K_per_cm3": 8.2e+19, "valence_top_at": "near k = (0.15, 0.44, −0.1)", "distance_to_the_next_valence_band_of_its_spin_eV": 0.03, "distance_to_the_valence_top_of_the_other_spin_eV": 0.03}, "structure": {"cell": {"a": 6.425, "b": 6.504, "c": 7.984, "alpha": 109.87, "beta": 110.45, "gamma": 91.13}, "sites": [["Bi", "2i", 0.2025, 0.3381, 0.2056], ["Bi", "2i", 0.2669, 0.2101, 0.6365], ["B", "2i", 0.1717, 0.6605, 0.6276], ["B", "2i", 0.1889, 0.8373, 0.2364], ["O", "2i", 0.0307, 0.2046, 0.8837], ["O", "2i", 0.0999, 0.8158, 0.5477], ["O", "2i", 0.1173, 0.6303, 0.7713], ["O", "2i", 0.2936, 0.0523, 0.3616], ["O", "2i", 0.3022, 0.5113, 0.5599], ["O", "2i", 0.3231, 0.6743, 0.2351], ["O", "2i", 0.4827, 0.0103, 0.0721]], "relaxed_in": "r²SCAN", "starting_structure": "a calculated one from the Alexandria database"}, "ground_state": {"method": "r²SCAN", "program": "dft", "energy_above_hull_meV_per_atom": 68, "magnetic_order": "ferromagnetic", "kind_of_order_is_decided_in_this_method": false}, "notes_on_the_results": {"notes": ["The gap of these bands, 0.60 eV, is well under HSE06's, 1.60, so their edges may be other states than the real ones, or have other shapes.", "The remaining notes are on the crystal's structure and ground state.", "The magnetic order is undecided, since the lowest states are too close to rank with confidence.", "The gap depends on the order: in r²SCAN and on the same k-points, another state, with opposed spins and no net moment, has a gap that is 0.14 eV wider."]}, "run_times": {"this_property": ["r²SCAN single point with band energies, 6 runs (22 atoms, 150 k-points, spin-polarised): from 22 s (bands at 1 k-point) to 57 s (bands at 320 k-points) on 16 vCPUs (AMD EPYC), summing to 4.0 min.", "BoltzTraP2, band interpolation and Boltzmann transport (22 atoms, 7 bands, 607 irreducible k-points): 9 s on 4 vCPUs (AMD EPYC).", "Together these used 65 vCPU-minutes."]}}